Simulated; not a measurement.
{"formula": "Li2MgSbH", "space_group": "P4/mmm", "property": "relaxed structure and formation energy", "method": {"name": "r²SCAN", "program": "dft", "known_error": "On compounds other than oxides and halides in our tests, it missed measured formation enthalpies by 0.06 eV per atom and volumes by 1.6% on average. Its competing phases and elements may have used any of our builds. Put on one zero, their energies agreed within 0.13 meV per atom in nine of ten, but about one magnetic run in fifty ended in another state."}, "notes": ["A learned potential took the relaxation's first steps, and DFT finished it. No distortion of lower symmetry was looked for, except any that an order of spins or orbitals brings, so the crystal may be unstable against one.", "The values with spin–orbit coupling rest on a further run, with no atom moved. All the others leave it out.", "The hull is built from a list of measured and predicted phases of these elements, in the same method. Most of those were relaxed by a learned potential and then loosely by DFT, which in a few left the potential's cell as it was.", "The states at the Fermi level are averaged over about 0.1 eV.", "The formation energy leaves out zero-point energy, which matters with so much hydrogen.", "The formation energy is relative to bcc Li, hcp Mg, rhombohedral Sb and H₂ molecules.", "Our list of phases has no other structure of this formula, so none was compared."], "structure": {"cell": {"a": 4.199, "c": 4.382}, "sites": [["Li", "2e", 0, 0.5, 0.5], ["Mg", "1a", 0, 0, 0], ["Sb", "1c", 0.5, 0.5, 0], ["H", "1b", 0, 0, 0.5]], "relaxed_in": "r²SCAN", "before_relaxation": {"source": "a calculated one from the Alexandria database", "space_group": "P4/mmm", "cell": {"a": 4.222, "c": 4.374}, "sites": [["Li", "2e", 0, 0.5, 0.5], ["Mg", "1a", 0, 0, 0], ["Sb", "1c", 0.5, 0.5, 0], ["H", "1b", 0, 0, 0.5]]}}, "values": {"formation_energy_eV_per_atom": -0.539, "energy_above_hull_meV_per_atom": 70, "cohesive_energy_eV_per_atom": 2.49, "band_gap_eV": 0.0, "states_at_fermi_level_per_eV_per_atom": 0.05, "unenhanced_sommerfeld_coefficient_mJ_per_K2_per_mol_of_atoms": 0.13, "density_g_per_cm3": 3.46, "volume_Å3_per_atom": 15.45, "magnetic_order": "none", "formation_energy_with_spin_orbit_eV_per_atom": -0.538, "band_gap_with_spin_orbit_eV": 0.0, "states_at_fermi_level_with_spin_orbit_per_eV_per_atom": 0.05, "dimensions_of_bonding": 3, "is_polar": false, "nearest_neighbours_Å": {"Li–H": 2.1, "Mg–H": 2.19, "Mg–Sb": 2.97}, "neighbours": {"Li": "2 H at 2.10 Å (180° apart), 4 Li at 2.97 Å, 4 Mg at 3.03 Å and 4 Sb at 3.03 Å", "Mg": "2 H at 2.19 Å (180° apart) and 4 Sb at 2.97 Å", "Sb": "4 Mg at 2.97 Å and 8 Li at 3.03 Å [cuboctahedron]", "H": "4 Li at 2.10 Å and 2 Mg at 2.19 Å [HLi₄Mg₂ octahedron]"}, "lowest_mixture_of_other_formulas": [{"formula": "LiMgSb", "space_group": "F-43m", "share_of_atoms": 0.6, "formation_energy_eV_per_atom": -0.702, "structure_is_from": "the Materials Project"}, {"formula": "LiH", "space_group": "Fm-3m", "share_of_atoms": 0.4, "formation_energy_eV_per_atom": -0.468, "structure_is_from": "the Materials Project"}], "energy_above_that_mixture_meV_per_atom": 70}, "notes_on_the_results": {"notes": ["No moments survive from a start with parallel spins.", "Its electrons could fill whole bands, but these overlap the next by at least 0.95 eV."]}, "run_times": {"relaxation_and_ground_state": ["The learned potential PET-MAD, first guess at the structure, which DFT may not use (5 atoms): 8 s on 4 vCPUs (AMD EPYC).", "r²SCAN single point, 3 runs (5 atoms): from 5 s (392 k-points, spin-polarised, light settings) to 8 s (108 k-points, spin-polarised) on 4 vCPUs (Intel Xeon), summing to 20 s.", "r²SCAN relaxation, 2 runs (5 atoms, 4 steps): 8 s (490 k-points) and 20 s (1,134 k-points) on 4 vCPUs (Intel Xeon).", "r²SCAN single point with band energies (5 atoms, 588 k-points, bands at 250 k-points): 10 s on 4 vCPUs (Intel Xeon).", "r²SCAN single point with density of states (5 atoms, 250 k-points, 2,000-point k-mesh for the density of states): 13 s on 4 vCPUs (Intel Xeon).", "r²SCAN+SOC single point with density of states (5 atoms, 250 k-points, 2,000-point k-mesh for the density of states): 6 s on 16 vCPUs (Intel Xeon).", "Together these used 6.9 vCPU-minutes."]}}